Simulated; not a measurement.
{"material": "amorphous Si₈₇Ca₁₃ oxide", "nominal_atomic_percent": {"Ca": 4.53, "O": 65.16, "Si": 30.31}, "how_its_cells_were_made": "The learned potential PET-MAD-S 1.6 cooled 6 melts of about 100 atoms (starting temperature 4000 to 4400 K) at 88 to 98 K/ps, with its pressure corrected to DFT's, to 45% of their starting temperature, and then to 300 K in a few ps. VASP, in r²SCAN+rVV10 without spin, then relaxed each glass's atoms and volume at 0 K. Springs kept the hot anions from pairing. So fast a quench leaves more disorder than a real glass has, and the composition may really crystallise or unmix.", "cell": "Number 2 of 6. One cell's values scatter about the glass's.", "atoms_in_the_cell": {"Ca": 4, "O": 66, "Si": 31}, "structure": {"method": "A learned potential's quench, last relaxed in r²SCAN+rVV10 by our DFT code.", "cubic_cell_side_angstrom": 11.208, "positions_angstrom": {"Ca": [[0.25, 5.77, 9.01], [3.97, 5.45, 7.63], [1.63, 2.6, 9.56], [5.76, 6.72, 10.72]], "O": [[10.3, 1.99, 6.18], [6.52, 4.52, 8.74], [9.14, 9.49, 1.34], [7.91, 3.82, 10.7], [0.05, 3.49, 8.22], [9.19, 8.24, 10.25], [8.94, 7.53, 5.64], [5.11, 1.54, 2.49], [1.31, 0.93, 5.08], [9.62, 9.77, 8.22], [2.6, 8.29, 2.29], [0.56, 9.69, 1.36], [0.94, 2.51, 1.39], [0.92, 7.78, 9.44], [2.62, 8.75, 7.69], [3.28, 1.13, 9.72], [5.45, 4.4, 0.07], [0.23, 7.54, 2.87], [5.8, 2.19, 9.77], [3.88, 6.12, 1.05], [4.28, 10.89, 0.86], [10.04, 5.48, 3.35], [3.8, 7.61, 5.66], [2.96, 3.71, 0.65], [2.79, 9.47, 10.27], [7.58, 9.6, 4.61], [7.29, 8.59, 8.35], [1.11, 9.76, 3.94], [5.37, 9.69, 9.78], [1.82, 5.51, 7.21], [0.78, 4.44, 10.75], [9.4, 7.01, 8.08], [4.69, 1.38, 7.49], [10.33, 1.1, 8.62], [7.99, 7.23, 3.27], [7.14, 7.81, 0.62], [10.29, 0.61, 1.8], [8.65, 3.05, 7.99], [1.19, 5.91, 4.63], [3.14, 10.24, 5.53], [10.79, 2.36, 3.66], [5.05, 7.26, 8.69], [7.48, 0.74, 3.39], [10.54, 5.45, 6.38], [9.75, 3.19, 1.36], [3.72, 3.53, 8.73], [5.39, 10.31, 3.3], [1.19, 5.1, 2.15], [2.98, 0.17, 3.15], [6.55, 3.28, 3.83], [6.49, 3.03, 6.55], [7.27, 2.42, 1.44], [9.51, 6.86, 1.16], [4.42, 2.71, 5.13], [5.09, 9.41, 7.11], [6.35, 7.41, 5.28], [1.08, 3.53, 5.51], [4.89, 5.28, 5.03], [0.92, 10.4, 8.71], [4.45, 4.22, 2.72], [4.58, 8.41, 0.65], [7.94, 5.26, 6.66], [4.79, 7.24, 3.17], [10.37, 10.79, 10.61], [7.88, 4.95, 1.91], [6.05, 0.54, 5.47]], "Si": [[3.93, 7.55, 1.84], [10.16, 2.46, 7.74], [4.41, 0.08, 2.41], [1.11, 8.84, 2.6], [8.25, 3.63, 1.06], [9.2, 6.29, 6.63], [4.22, 4.53, 1.17], [10.39, 10.44, 0.96], [1.37, 4.03, 0.94], [8.85, 6.14, 2.45], [4.22, 9.74, 10.93], [7.44, 3.95, 7.47], [6.63, 10.85, 4.25], [6.63, 1.99, 2.82], [5.06, 3.87, 4.18], [1.78, 9.04, 9.06], [2.13, 10.9, 4.45], [4.32, 2.03, 8.96], [3.63, 9.04, 6.5], [0.28, 2.19, 5.11], [7.73, 7.99, 4.67], [0.38, 5.98, 3.24], [4.93, 6.91, 4.74], [10.61, 10.78, 9.02], [6.39, 3.62, 10.13], [10.74, 2.12, 2.08], [5.67, 8.73, 8.47], [8.66, 8.13, 0.56], [0.9, 5.07, 6.0], [8.85, 8.44, 8.71], [5.41, 1.87, 6.17]]}}, "density": {"method": "The volume that VASP's r²SCAN+rVV10 gave after the learned potential's quench.", "known_error": "It was 4% from the measured density (root mean square) in 45 oxide glasses and dense films.", "g_per_cm3": 2.46}, "thermal_conductivity": {"method": "Calculated by the harmonic theory of Allen and Feldman, in r²SCAN+rVV10 without spin, by our plane-wave PAW DFT code. That relaxed the cell's atoms again at its volume, to 0.003 eV/Å, and found its force constants by perturbation theory, at 500 eV and Γ. They were interpolated to 4×4×4 wavevectors, with the long-ranged forces of the Born charges. A mode's diffusivity sums its couplings to the others by the heat flux, and we gave that sum's delta function a Gaussian's standard deviation of 1.4 meV, which is four spacings of the lower half of the modes. The modes have Bose–Einstein statistics, and the structure is frozen at every temperature. Anharmonicity, the long free paths of sound waves, any electrons' heat and a film's interfaces are left out.", "known_error": "It usually reads low, and it failed its check on films. For about 55 bulk oxide glasses at room temperature, it gave a median 0.8 of the measured value, and 0.65 to 1.1 for eight in ten. About a quarter of those were measured as diffusivities, which we multiplied by our own heat capacities. For 19 oxide and nitride films the median was 0.8 too, but that range was 0.5 to 1.6, and it predicted the changes between one laboratory's films no better than assuming none. In–Zn and In–Ga–Zn oxides read 0.45 to 0.75, and no oxide of Hf or Zr could be checked. Other temperatures are nearly unchecked, and the cold values can be much lower still, as Si₃N₄'s was at 100 K.", "at_300_k_w_per_m_k": 1.01, "along_x_y_and_z_at_300_k_w_per_m_k": [0.886, 1.09, 1.05], "by_temperature_w_per_m_k": {"100 K": 0.506, "150 K": 0.7, "200 K": 0.836, "250 K": 0.935, "300 K": 1.01, "400 K": 1.11, "500 K": 1.18, "600 K": 1.22}}, "dielectric_response": {"method": "Perturbation theory in r²SCAN+rVV10 by our DFT code, on a shifted 2×2×2 mesh, with the ions' part from the harmonic modes at Γ. One soft mode can dominate that part in a cell.", "known_error": "These weren't themselves checked against measurements. In 356 oxide cells both constants were a median 2% above those of a method in VASP, whose static constant erred by about 25% against measured oxides. That one was 1.6 to 1.8 times too high for five of nine films with much La or Zr, and only 0.4 to 0.6 of the four highest measured constants, those of Nb₂O₅, SrTa₂O₆, LaLuO₃ and a bismuth borate.", "electronic_dielectric_constant": 2.33, "static_dielectric_constant": 5.33, "mean_born_charges_e": {"Ca": 2.3, "O": -1.67, "Si": 3.26}}, "run_times": ["r²SCAN+rVV10 relaxation, perturbation theory with a field and Allen–Feldman sums in our DFT code (101 atoms): 444 s on 16 vCPUs (AMD EPYC)."]}